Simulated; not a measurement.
{"formula": "BaReH9", "space_group": "P6_3/mmc", "property": "orbital make-up of the electronic states", "method": {"name": "r²SCAN, with Löwdin's projections of the states", "program": "our DFT code", "known_error": "In our tests on 61 crystals, our DFT code and VASP agreed within 0.05 eV on a centre and 1 point on a share nine times in ten, but another choice of orbitals often changes a share by 10 to 60% of itself, and typically moves a centre by 0.1 eV, or by 0.3 for an early metal's d and 0.7 for a metal's p."}, "notes": ["Our DFT code projects the states on free atoms' orbitals, made orthogonal by Löwdin's method, and our own script averages over energy, so counts and shares are approximate.", "A shell's centre is the mean energy of the middle 80% of its filled states, over all its element's atoms, and its marks are the means around their 10% and 90% points. Its count includes its share of the bonds, so a formally empty shell has one too.", "Energies are from the valence-band top, and states are counted down to −12 eV, or −17 for Ba 5p. A shell may have gaps between its marks, so its centre is a mean and needn't be a level. Weight in a distant band can pull a mark far out, and the centre too.", "The shares of the highest filled and the lowest empty state are means over any states that are degenerate with them. Those within 0.3 eV can differ, since a flatter band nearby can outweigh that state.", "The rest of the states lies in shells that aren't named, such as most elements' outer s, or in no orbital, as between the atoms. Most metals' empty p shells aren't projected on, so their neighbours' counts and shares take in part of that weight.", "The empty d shell of Ba is projected on for the shares, and not for the counts.", "The d shell of Ba is wide enough to take in part of the neighbours' states, so its weight in the filled states can be too high.", "These states are calculated without spin–orbit coupling, which would split Ba 5p and Re 5d.", "The remaining notes are on the crystal's structure and ground state.", "The gap in r²SCAN is typically 20 to 30% too narrow, by our tests.", "With spin–orbit coupling a gap in r²SCAN is usually too narrow, so it needn't be nearer the real one than the gap without."], "structure": {"cell": {"a": 5.202, "c": 9.664}, "sites": [["Ba", "2a", 0, 0, 0], ["Re", "2c", "1/3", "2/3", 0.25], ["H", "6h", 0.1493, 0.2986, 0.25], ["H", "12k", 0.4672, 0.9344, 0.1262]], "relaxed_in": "r²SCAN", "starting_structure": "a calculated one from the Materials Project"}, "values": {"filled_shells": {"Ba 5p": {"electrons_per_atom": 6.0, "centre_eV": -10.88, "lower_mark_eV": -11.0, "upper_mark_eV": -10.2}, "Re 5d": {"electrons_per_atom": 6.0, "centre_eV": -1.73, "lower_mark_eV": -2.4, "upper_mark_eV": -0.6}, "H 1s": {"electrons_per_atom": 1.2, "centre_eV": -1.75, "lower_mark_eV": -4.8, "upper_mark_eV": -0.5}}, "shares_within_0.3_eV_of_the_valence_band_top_percent": {"H 1s": 78, "Re 5d": 16, "Ba 5d": 3, "the rest": 3}, "shares_within_0.3_eV_of_the_conduction_band_bottom_percent": {"Ba 5d": 43, "Re 5d": 42, "H 1s": 12, "the rest": 2}, "shares_of_the_highest_filled_state_percent": {"H 1s": 89, "Re 5d": 7, "the rest": 4}, "shares_of_the_lowest_empty_state_percent": {"Re 5d": 48, "Ba 5d": 39, "H 1s": 11, "the rest": 2}}, "ground_state": {"method": "r²SCAN", "program": "our DFT code", "energy_above_hull_meV_per_atom": 0, "magnetic_order": "none"}, "notes_on_the_results": {"notes": ["The highest energy at which Ba 5p holds most of the states is −10.76 eV, and the next band begins 4.35 eV above that."]}, "run_times": {"this_property": ["Our DFT code, r²SCAN single point with density of states, 2 runs (22 atoms, 108 k-points, 864-point k-mesh for the density of states): 7 to 14 s each on 16 vCPUs.", "Of these, the runs added for the analysis of the shells (methods run: r²SCAN) used 1.9 vCPU-minutes.", "Of these, the runs added for the analysis of the band edges (methods run: r²SCAN) used 3.7 vCPU-minutes.", "A calculation may also rest on runs that weren't added for it."]}}